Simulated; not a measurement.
{"formula": "Zr6Ge2Si", "space_group": "P-62m", "property": "plasma frequency and Fermi velocity", "method": {"name": "r²SCAN", "program": "The DFT code and BoltzTraP2 26.3.1", "known_error": "In our tests on 28 metals, its plasma frequencies missed the measured ones by 13% in the median and were mostly too high, most of all in the magnets Fe and FeSn, at 1.7 and 2.6 times the measured."}, "notes": ["BoltzTraP2 interpolated the bands from 108 irreducible k-points. The sums over the Fermi surface are at 300 K, without spin–orbit coupling. The plasma frequency is Drude's, unscreened. All electrons are taken to have one mean free path λ, which isn't calculated. Correlations that make electrons heavier are left out."], "values": {"plasma_frequency_eV": 2.71, "rms_fermi_velocity_1e5_m_per_s": 3.61, "resistivity_times_mean_free_path_1e-16_ohm_m2": 25.2, "lowest_plasma_frequency_eV": 1.72, "highest_plasma_frequency_eV": 4.01, "resistivity_times_mean_free_path_along_best_axis_1e-16_ohm_m2": 11.4, "resistivity_times_mean_free_path_along_worst_axis_1e-16_ohm_m2": 63.5}, "structure": {"cell": {"a": 7.413, "c": 3.813}, "sites": [["Zr", "3f", 0.2529, 0, 0], ["Zr", "3g", 0.5973, 0, 0.5], ["Ge", "2c", "1/3", "2/3", 0], ["Si", "1b", 0, 0, 0.5]], "relaxed_in": "r²SCAN", "starting_structure": "a calculated one from the Open Quantum Materials Database"}, "ground_state": {"method": "r²SCAN", "program": "dft", "energy_above_hull_meV_per_atom": 20, "magnetic_order": "none"}, "notes_on_the_results": {"notes": ["The plasma frequency is 1.72 eV in the ab plane and 4.01 along c, with a root mean square of 2.71. On their own k-mesh, these sums have 0.43 states per eV and atom at the Fermi level.", "The resistivity times λ is 63.5 × 10⁻¹⁶ Ω m² in the ab plane and 11.4 along c, with a harmonic mean of 25.2."]}, "run_times": {"this_property": ["r²SCAN single point with band energies, 2 runs (9 atoms, 270 k-points): 23 s (bands at 56 k-points) and 31 s (bands at 108 k-points) on 4 vCPUs (AMD EPYC).", "r²SCAN single point with band energies (9 atoms, 270 k-points, bands at 320 k-points): 17 s on 16 vCPUs (AMD EPYC).", "BoltzTraP2, band interpolation and Boltzmann transport, 2 runs (9 atoms, 5 bands): 3 s (56 irreducible k-points) and 3 s (108 irreducible k-points) on 4 vCPUs (AMD EPYC).", "Together these used 8.5 vCPU-minutes."]}}